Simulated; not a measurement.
{"formula": "CrO3", "space_group": "Ama2", "property": "point defect", "of": {"defect": "Nb on Cr's site"}, "method": {"name": "r²SCAN+rVV10 supercell at one k-point, searched from several starting structures in PBEsol, corrected for its size, and set against HSE06's band edges", "program": "VASP 6.6.1, with our DFT code for the band edges and the permittivity, and pydefect 0.10.1 for the correction", "known_error": "Twenty-four acceptors' levels were 0.26 eV from measured ones on average, and mostly too deep; formation energies were 0.5 eV off for Schottky and Frenkel pairs, nearly all in halides, and a like calculation of neutral oxygen vacancies was 0.8 eV off."}, "notes": ["Charges from +3 to −1 were calculated, in a supercell of 64 atoms whose images lie 10.0 Å apart. There, at one mean-value k-point, away from Γ, VASP relaxed 17 defect structures with PBEsol, and then, with r²SCAN+rVV10, the best at each charge that the defect held. A relaxation stops, often at its first step in the second functional, once it is predicted to gain under 4 meV more in the first or 8 meV in the second, and that gain is counted. One that runs out of steps may have up to 50 meV left. The size correction (after Kumagai and Oba) uses a static permittivity of 3.9 to 11.0 by axis.", "This Nb has no valence electron left to give once the defect's charge is −1, so at +1 the further holes are on the host's atoms. Only the nearest neighbours are listed, so longer bonds may be left out.", "The remaining notes are on the crystal's structure and ground state.", "The gap in r²SCAN+rVV10 is typically 20 to 30% too narrow, by our tests."], "caution": "Some of these results are doubtful; see the notes after them.", "structure": {"cell": {"a": 5.684, "b": 8.253, "c": 4.683}, "sites": [["Cr", "4b", 0.25, 0.1033, 0], ["O", "4a", 0, 0, 0.1158], ["O", "4b", 0.25, 0.1192, 0.6679], ["O", "4b", 0.25, 0.2778, 0.1313]], "relaxed_in": "r²SCAN+rVV10", "starting_structure": "a calculated one from the Materials Project"}, "values": {"stable_charges": null, "transition_levels": null}, "ground_state": {"method": "r²SCAN+rVV10", "program": "our DFT code", "energy_above_hull_meV_per_atom": 43, "magnetic_order": "none"}, "notes_on_the_results": {"notes": ["The band edges are HSE06's, by our DFT code, 3.4 eV apart. Aligned by the mean electrostatic potential, HSE06's valence-band top lies 0.73 eV below r²SCAN+rVV10's, and its conduction-band bottom 0.46 eV above r²SCAN+rVV10's, whose gap is 2.22 eV with the supercell's settings. Unless it is said below, a deep level stays put while those edges move, so its depth changes by that edge's shift.", "The defect's levels aren't settled, since at a charge of +3 and 0 the whole cell rearranged. Started from the same rearrangement, the perfect supercell gains nothing that matters in PBEsol, so the rearrangement is the defect's own, and reaches too far for this cell.", "The study goes on without counting those runs of the defect, so none of the numbers below is settled. As the Fermi level rises through the gap, the defect's charge goes from +2 to +1, then −1. (+2/+1) lies 1.64 eV above the valence-band top and 1.77 eV below the conduction-band bottom. (+1/−1) lies 2.12 eV above the valence-band top and 1.29 eV below the conduction-band bottom. It takes more than one electron at once, but there the charge 0 lies 0.07 eV higher, so near that a negative U isn't shown. A missing state could only deepen the acceptor level.", "At a charge of −1, it has 4 O at 1.76 to 2.04 Å, where Cr had 4 O at 1.56 to 1.74 Å, and lies 0.6 Å off the site, and 2 O atoms have moved 0.6 to 0.8 Å off their sites. At a charge of +1, it has 5 O at 1.88 to 2.05 Å, where Cr had 4 O at 1.56 to 1.74 Å, and lies 1.2 Å off the site, and one O atom has moved 1.5 Å off its site, and two O have formed a bond of 1.42 Å. At a charge of +2, with one unpaired electron and 91% of the atoms' spin on two O, it has 6 O at 1.85 to 2.15 Å, where Cr had 4 O at 1.56 to 1.74 Å, and lies 1.4 Å off the site, and one O atom has moved 1.5 Å off its site, and two O have formed a bond of 1.33 Å.", "Formation energy, not settled: 2.43 eV with the Fermi level in mid-gap (−0.91 eV at the valence-band top and 1.56 eV at the conduction-band bottom), with chemical potentials, counted from the elements at 0 K, of −10.26 eV for Nb and −6.74 eV for Cr, in equilibrium with solid Cr₅O₁₂ from the Materials Project and solid Nb₂O₅ from the Materials Project. By these energies the crystal can't form from O₂ at 1000 K and 1 bar (−1.10 eV for O), so, of the growths that its competing phases allow, the one that needs the least of that gas is taken, whether or not it is the best. Where the energy is below zero, the defect would form until it had moved the Fermi level. These energies put the crystal 28 meV per atom above its competing phases of other formulas, which is within the functional's error, so it is taken as level with them, which narrows the chemical potentials' range or fixes them.", "At a charge of −1 the defect can capture a hole from the valence-band top, which frees 2.05 eV. Its luminescence isn't settled, since its levels aren't, so these numbers are only for information. The atoms then move, by 13.4 amu^½ Å in mass-weighted distance, and give 0.79 eV to phonons, so the emission peaks at 1.26 eV. Of that relaxation, 0.11 eV is the correction for the cell's size, mostly for the ions' polarisation beyond it. The motion and its forces are only those within the cell. By the forces that set off that motion, the phonons' mean energy is 45 meV, and so the Huang–Rhys factor is 18. That makes the band 0.44 eV wide at half its height in the cold, and 0.53 eV at 300 K. The two states' parabolas cross 0.50 eV up, which is the classical barrier to capture without light. Any error in HSE06's gap passes into these energies. This capture is at the level (0/−1), 2.05 eV above the valence-band top and 1.36 eV below the conduction-band bottom. That isn't among the levels above, since the state at a charge of 0 misses being stable by 0.07 eV where it comes nearest. In that state, with one unpaired electron and 49% of the atoms' spin on one O, it has 4 O at 1.74 to 1.94 Å, where Cr had 4 O at 1.56 to 1.74 Å, and lies 0.3 Å off the site, and one O atom has moved 0.7 Å away from the defect's site.", "At a charge of +3, +1, 0 and −1 at least one starting structure didn't settle, or rearranged the whole cell, and is left out. Where Nb has a partly filled d or f shell, its levels are less sure, since r²SCAN misplaces such a shell.", "These further numbers aren't settled. States at a charge of +3 and 0 aren't counted, since the whole cell rearranged. If they are counted, then by r²SCAN+rVV10's own states, at +3, +2, +1, 0 and −1, (+3/+2) lies 0.13 eV above the valence-band top, (+1/0) lies 1.68 eV below the conduction-band bottom and (0/−1) lies 0.90 eV below the conduction-band bottom."]}, "run_times": {"this_property": ["Our DFT code, r²SCAN single point, 2 runs (8 atoms): 6 s (90 k-points) and 12 s (384 k-points) on 4 vCPUs (AMD EPYC).", "Our DFT code, r²SCAN single point with band energies, 3 runs (8 atoms, 90 k-points): from 8 s (bands at 34 k-points) to 14 s (bands at 103 k-points) on 4 vCPUs (AMD EPYC), summing to 33 s.", "Our DFT code, HSE06 single point with band energies (8 atoms, 90 k-points, bands at 2 k-points): 33 s on 16 vCPUs (AMD EPYC).", "Our DFT code, r²SCAN single point with band energies (8 atoms, 180 k-points, bands at 4 k-points): 7 s on 4 vCPUs (AMD EPYC).", "Our DFT code, r²SCAN DFPT Γ-point phonons, permittivity and Born charges with their ground state (8 atoms, 144 k-points, further k-points of its own for the field's response): 13 s on 16 vCPUs (AMD EPYC).", "pydefect, finite-size charge corrections, 21 runs: 2 to 3 s each on 4 vCPUs (AMD EPYC), summing to 51 s.", "Its runs, timed or not, include those on the perfect crystal, and any on an element, but not those behind its hull of competing phases."]}}